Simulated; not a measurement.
{"formula": "Rb3ErNb2O8", "space_group": "P-3m1", "property": "relaxed structure and formation energy", "method": {"name": "r²SCAN", "program": "our DFT code", "known_error": "On compounds of trivalent lanthanides with 4f in the core in our tests, it missed measured volumes by 1.5% and five formation enthalpies by 0.1 eV per atom on average. Its competing phases and elements may have used any of our builds. Put on one zero, their energies agreed within 0.13 meV per atom in nine of ten, but about one magnetic run in fifty ended in another state."}, "notes": ["A learned potential took the relaxation's first steps, and DFT finished it. No distortion of lower symmetry was looked for, except any that an order of spins or orbitals brings, so the crystal may be unstable against one.", "The hull is built from a list of measured and predicted phases of these elements, in the same method. Most of those were relaxed by a learned potential and then loosely by DFT, which in a few left the potential's cell as it was.", "A label such as Rb1 counts that element's sites, in the structure's order.", "The formation energy is relative to bcc Rb, hcp Er (taken without spin, though weak 5d moments would lower that metal by about 20 meV per atom in r²SCAN with 4f frozen), bcc Nb and O₂ molecules.", "Our list of phases has no other structure of this formula, so none was compared.", "Er is calculated as trivalent, with its 4f electrons held in the core, so their moment and levels are left out. Its PAW file is pslibrary's, regenerated with an added f projector that was set by agreement with VASP.", "Holding 4f in the core leaves false steps in formation energy from one lanthanide to the next. In our tests against measurement, and relative to La₂O₃, the sesquioxides in plain r²SCAN are bound too weakly by 0.4 eV for each Pr, 0.25 for Nd and 0.1 for Sm, and too strongly by up to 0.1 for Tb to Er and 0.2 for Tm. Gd's and Lu's, with 4f in the valence, are 0.15 and 0.2 too weak on that scale. The steps are smaller in alloys. The energy above the hull mostly cancels these steps. A frozen 4f shell overstates the lanthanides' contraction. In our r²SCAN tests against measured cells, insulators' volumes were typically 2% too large with Pr or Nd and 1 to 2% too small with Dy to Tm, against 0.5% too large with Y, La or Lu.", "The gap in r²SCAN is usually too narrow, but the 4f levels that are left out, above all Pr's and Tb's, can really lie inside a wide gap, and make the real one narrower still."], "values": {"formation_energy_eV_per_atom": -2.851, "energy_above_hull_meV_per_atom": 0, "band_gap_eV": 4.92, "gap_is_direct": false, "least_direct_gap_eV": 5.0, "density_g_per_cm3": 4.73, "volume_Å3_per_atom": 18.51, "magnetic_order_without_4f_moments": "none", "dimensions_of_bonding": 3, "is_polar": false, "nearest_neighbours_Å": {"Nb–O": 1.79, "Er–O": 2.24, "Rb–O": 2.66}, "neighbours": {"Rb1": "12 O (6 at 3.18 and 6 at 3.56 Å)", "Rb2": "10 O (1 at 2.66, 6 at 3.08 and 3 at 3.28 Å)", "Er": "6 O at 2.24 Å [ErO₆ octahedron]", "Nb": "4 O (1 at 1.79 and 3 at 1.87 Å) [NbO₄ tetrahedron]", "O1": "1 Nb at 1.79 Å and 4 Rb (1 at 2.66 and 3 at 3.56 Å)", "O2": "1 Nb at 1.87 Å, 1 Er at 2.24 Å and 4 Rb (2 at 3.08, 1 at 3.18 and 1 at 3.28 Å)"}, "shortest_distances_of_other_pairs_Å": {"Rb–Nb": 3.44, "Rb–Er": 3.84}, "lowest_mixture_of_other_formulas": [{"formula": "Rb3NbO4", "space_group": "Pnma", "share_of_atoms": 0.571, "formation_energy_eV_per_atom": -2.359, "structure_is_from": "Alexandria"}, {"formula": "ErNbO4", "space_group": "C2/c", "share_of_atoms": 0.429, "formation_energy_eV_per_atom": -3.498, "structure_is_from": "the Materials Project"}], "energy_above_that_mixture_meV_per_atom": -3}, "structure": {"cell": {"a": 6.16, "c": 7.883}, "sites": [["Rb", "1a", 0, 0, 0], ["Rb", "2d", "1/3", "2/3", 0.3173], ["Er", "1b", 0, 0, 0.5], ["Nb", "2d", "1/3", "2/3", 0.7532], ["O", "2d", "1/3", "2/3", 0.9801], ["O", "6i", 0.1692, 0.8308, 0.6686]], "relaxed_in": "r²SCAN", "before_relaxation": {"source": "a calculated one from the Alexandria database", "space_group": "P-3m1", "cell": {"a": 6.253, "c": 8.043}, "sites": [["Rb", "1a", 0, 0, 0], ["Rb", "2d", "1/3", "2/3", 0.3085], ["Er", "1b", 0, 0, 0.5], ["Nb", "2d", "1/3", "2/3", 0.7478], ["O", "2d", "1/3", "2/3", 0.9741], ["O", "6i", 0.1686, 0.8314, 0.6661]]}}, "notes_on_the_results": {"notes": ["Through its 6 O, Er shares corners with 6 Nb. Through its 4 O, Nb shares corners with 3 Er. That count leaves out Rb.", "The relaxed crystal is itself among the listed phases, one from Alexandria.", "No moments survive from a start with parallel spins.", "The band gap is indirect, from M to Γ. The least direct gap lies at Γ."]}, "run_times": {"relaxation_and_ground_state": ["The learned potential PET-OMat, first guess at the structure, which DFT may not use (14 atoms): 7 s on 4 vCPUs (Intel Xeon).", "Our DFT code, r²SCAN single point, 2 runs (14 atoms): 14 s (36 k-points, spin-polarised) and 15 s (144 k-points) on 4 vCPUs (Intel Xeon).", "Our DFT code, r²SCAN relaxation (14 atoms, 36 k-points, 7 steps): 20 s on 4 vCPUs (Intel Xeon).", "Our DFT code, r²SCAN single point with band energies, 2 runs (14 atoms, 36 k-points): 9 s (bands at 9 k-points) and 12 s (bands at 38 k-points) on 4 vCPUs (Intel Xeon).", "Together these used 5.1 vCPU-minutes."]}}